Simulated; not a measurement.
{"formula": "FrTlCl2", "space_group": "R-3m", "property": "effective masses", "method": {"name": "r²SCAN+rVV10 without spin–orbit coupling or phonons, as the bare bands' conductivity masses, averaged over each edge's carriers at 300 K", "program": "The DFT code and BoltzTraP2 26.3.1", "known_error": "Without spin–orbit coupling, masses in compounds of Tl, Pb, Bi, Po or At can be far off, and in our tests on two lead chalcogenides were about four times the measured ones or more."}, "notes": ["A carrier's mass is the harmonic mean over directions.", "The distance to the next band is the least at one k-point, among the states within 0.1 eV of the edge.", "Spin–orbit coupling on its heavy atoms can change the masses markedly.", "Coordinates of k are in the reciprocal axes of the conventional cell.", "The remaining notes are on the crystal's structure and ground state.", "Nearly all the compounds of Fr from which the hull is built are copies of like elements' compounds, so a missing competing phase is likelier than usual.", "Without spin–orbit coupling, the gap in r²SCAN+rVV10 of a halide of Tl or Pb is typically about 10% too narrow.", "With spin–orbit coupling a gap in r²SCAN+rVV10 is usually too narrow, so it needn't be nearer the real one than the gap without."], "values": {"electron_mass_mₑ": 0.46, "electron_masses_by_direction_mₑ": {"in the ab plane": 0.44, "along c": 0.5}, "electron_density_of_states_mass_mₑ": 0.45, "effective_density_of_conduction_states_at_300_K_per_cm3": 7.5e+18, "conduction_bottom_at": "zone-boundary point k = (0, 0, 1.5)", "distance_to_the_next_conduction_band_eV": 1.87, "hole_mass_mₑ": 1.9, "hole_masses_by_direction_mₑ": {"in the ab plane": 1.8, "along c": 2.1}, "hole_density_of_states_mass_mₑ": 6.8, "effective_density_of_valence_states_at_300_K_per_cm3": 4.5e+20, "valence_top_at": "zone-boundary point k = (0.5, 0, 0.5)", "distance_to_the_next_valence_band_eV": 0.9}, "structure": {"cell": {"a": 4.744, "c": 23.143}, "sites": [["Fr", "3a", 0, 0, 0], ["Tl", "3b", 0, 0, 0.5], ["Cl", "6c", 0, 0, 0.2401]], "relaxed_in": "r²SCAN+rVV10", "starting_structure": "a guess, made by putting other elements into another crystal's structure, with its cell estimated from like compounds, by learned potentials and a fit to DFT's volumes"}, "ground_state": {"method": "r²SCAN+rVV10", "program": "dft", "energy_above_hull_meV_per_atom": 54, "magnetic_order": "none"}, "run_times": {"this_property": ["r²SCAN+rVV10 single point with band energies, 3 runs (4 atoms, 64 k-points): from 11 s (bands at 3 k-points) to 26 s (bands at 257 k-points) on 4 vCPUs (Intel Xeon), summing to 49 s.", "r²SCAN+rVV10 single point with band energies, 3 runs (4 atoms, 64 k-points): from 5 s (bands at 283 k-points) to 11 s (bands at 320 k-points) on 16 vCPUs (Intel Xeon), summing to 25 s.", "BoltzTraP2, band interpolation and Boltzmann transport (4 atoms, 2 bands, 551 irreducible k-points): 35 s on 4 vCPUs (Intel Xeon).", "Together these used 12 vCPU-minutes."]}}